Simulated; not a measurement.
{"formula": "V5Cr4Zn", "space_group": "P4/mmm", "property": "barrier to an atom's migration", "of": {"atom": "V", "mechanism": "interstitial", "path": "the easiest"}, "method": {"name": "a search for hops in the learned potential PET-OMat, which gave no path to be calculated in r²SCAN", "program": "UPET 0.3.1 and ASE 3.30", "known_error": "For self-interstitials in our tests, plain r²SCAN was within 0.06 eV of the measured barrier in four pure metals, and 0.8 eV above it in platinum."}, "notes": ["The search ran in the learned potential PET-OMat, in a supercell of 160 atoms that repeats every 8.4 Å, with the crystal's lattice held. The interstitial and its saddles were then relaxed again in a cell of 320 atoms (11.9 Å), whose energies are given.", "Within one search, any second potential only recalculates the energies, with no atom moved, and its figures aren't given here.", "The remaining notes are on the crystal's structure and ground state.", "r²SCAN puts the magnetic metals Cr, Fe and Co too low in energy beside many of their compounds, so one that has been made can seem unstable, most of all where that element is among its competing phases.", "r²SCAN can give a metal moments that are too large, or that the real one lacks, and can choose the wrong order."], "caution": "Some of these results are doubtful; see the notes after them.", "values": {"barrier_eV": null}, "structure": {"cell": {"a": 2.971, "c": 14.677}, "sites": [["V", "1a", 0, 0, 0], ["V", "2g", 0, 0, 0.1994], ["V", "2g", 0, 0, 0.3916], ["Cr", "2h", 0.5, 0.5, 0.0996], ["Cr", "2h", 0.5, 0.5, 0.2999], ["Zn", "1d", 0.5, 0.5, 0.5]], "relaxed_in": "r²SCAN", "starting_structure": "a calculated one from the Alexandria database"}, "ground_state": {"method": "r²SCAN", "program": "dft", "energy_above_hull_meV_per_atom": 43, "magnetic_order": "antiferromagnetic"}, "notes_on_the_results": {"notes": ["No barrier is given, since in the learned potential PET-OMat the extra V takes a site of Cr and pushes that atom out, which would then move on in its place.", "The interstitial can rest in several forms. The lowest turned up only along one of the paths, and is at (0.50, 0.50, 0.29), with 8 V at 2.46 to 2.82 Å and 1 Cr at 2.47 Å (1 atom of Cr has moved 2.4 Å). Form A, which is 0.18 eV higher, is a pair of V atoms 3.84 Å apart that share one V3 site (1 atom of Cr has moved 2.0 Å). Form B, which is 0.14 eV higher, is at (0.00, 0.50, 0.42), with 2 V at 2.09 Å, 2 Zn at 2.39 Å and 2 Cr at 2.45 Å. Form C, which is 0.24 eV higher, is a pair of V atoms 2.09 Å apart that share one V3 site. Form D, which is 0.29 eV higher, is a pair of V atoms 3.94 Å apart that share one V3 site (1 atom of Cr has moved 1.6 Å).", "Energies are counted from the interstitial's lowest form. The interstitial's lowest hops are one from form A to form D, in which 2 atoms move, but not in step, by 1.26 and 1.06 Å, with its saddle at 0.29 eV; one from form B to form C, in which 2 atoms move together, by 1.42 and 1.05 Å, at 0.31 eV; one from form A to form A, in which 2 atoms move, but not in step, by 1.26 and 1.26 Å, at 0.33 eV; one from form A to form D, of 0.86 Å, at 0.35 eV. Of 21 candidate hops, 5 were followed to a saddle, and 1 of those proved to be several hops in a row.", "As the potential relaxes them, without DFT, the hops that it followed to a saddle cross the crystal in the ab plane at 0.31 eV, which fails a check and may be far off. That figure doesn't count as a value. Every barrier, place, length and energy here, but the perfect crystal's, comes from structures that the learned potential relaxed and DFT didn't."]}, "run_times": {"this_property": ["The learned potential PET-OMat, relaxations and nudged elastic bands for an interstitial's hops, then single points of the smaller cell in MACE-MPA-0 (161 atoms, at least 5 paths, minima and saddles relaxed again with 321 atoms): 28 min on 16 vCPUs (AMD EPYC)."]}}